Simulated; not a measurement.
{"formula": "C12H10CoN6O6", "space_group": "P2_1/c", "property": "electric field gradients and quadrupole couplings", "method": {"name": "r²SCAN+rVV10", "program": "dft", "known_error": "In our tests on 74 crystals, none a known magnet or with a U, 83 quadrupole couplings lay typically 10% from the measured ones, but small ones can be far off, and in four salts with nearly degenerate d orbitals Fe's Mössbauer splittings were mostly 1.6 to 3 times too large."}, "notes": ["The gradients are for atoms at rest. Vzz is the tensor's principal value of largest size. A coupling is the size of eQVzz/h, for the isotope's tabulated quadrupole moment Q (Stone, IAEA, INDC(NDS)-0833, 2021). A site's number counts its element's sites in the structure's order.", "The gradients are those of the magnetic state, whose order, uneven filling of the orbitals or slight distortion can give a site a gradient or an asymmetry that the structure's symmetry forbids. Where it makes a site's atoms differ, the largest is given. An NQR line leaves out the hyperfine field of that order, which would split it.", "Our tests had no ²H, and no ¹⁴N in a molecule. Where water or a CH₃, NH₃ or NH₄ group turns, a measured coupling is an average, and can be far smaller.", "The remaining notes are on the crystal's structure and ground state.", "Without a U, the gap in r²SCAN+rVV10 of a compound with moments on an open d shell can be several times too narrow.", "r²SCAN+rVV10 can choose the wrong magnetic order, or give one to a crystal that really has none."], "caution": "Some of these results are doubtful; see the notes after them.", "values": {"sites": {"Co": {"Vzz_1e21_V_per_m2": 12.4, "asymmetry": 0.64, "Vzz_axis": "at 61° to its shortest bond (to O)", "isotope": "59Co", "quadrupole_coupling_size_MHz": 126, "highest_NQR_line_MHz": 25.8}, "C1": {"Vzz_1e21_V_per_m2": 3.46, "asymmetry": 0.11}, "C2": {"Vzz_1e21_V_per_m2": -2.43, "asymmetry": 0.23}, "C3": {"Vzz_1e21_V_per_m2": 2.29, "asymmetry": 0.17}, "C4": {"Vzz_1e21_V_per_m2": 2.5, "asymmetry": 0.16}, "C5": {"Vzz_1e21_V_per_m2": -2.24, "asymmetry": 0.52}, "C6": {"Vzz_1e21_V_per_m2": -2.67, "asymmetry": 0.45}, "O1": {"Vzz_1e21_V_per_m2": -12.7, "asymmetry": 0.93, "isotope": "17O", "quadrupole_coupling_size_MHz": 7.88, "highest_NQR_line_MHz": 2.11}, "O2": {"Vzz_1e21_V_per_m2": -12.6, "asymmetry": 0.51, "isotope": "17O", "quadrupole_coupling_size_MHz": 7.81, "highest_NQR_line_MHz": 2.24}, "O3": {"Vzz_1e21_V_per_m2": -11.7, "asymmetry": 0.65, "isotope": "17O", "quadrupole_coupling_size_MHz": 7.21, "highest_NQR_line_MHz": 2.02}, "N1": {"Vzz_1e21_V_per_m2": -5.92, "asymmetry": 0.29, "isotope": "14N", "quadrupole_coupling_size_MHz": 2.92, "highest_NQR_line_MHz": 2.4}, "N2": {"Vzz_1e21_V_per_m2": -6.33, "asymmetry": 0.53, "isotope": "14N", "quadrupole_coupling_size_MHz": 3.13, "highest_NQR_line_MHz": 2.76}, "N3": {"Vzz_1e21_V_per_m2": -9.07, "asymmetry": 0.87, "isotope": "14N", "quadrupole_coupling_size_MHz": 4.48, "highest_NQR_line_MHz": 4.34}, "H1": {"Vzz_1e21_V_per_m2": 3.11, "asymmetry": 0.13, "isotope": "2H", "quadrupole_coupling_size_MHz": 0.215, "highest_NQR_line_MHz": 0.168}, "H2": {"Vzz_1e21_V_per_m2": 4.08, "asymmetry": 0.08, "isotope": "2H", "quadrupole_coupling_size_MHz": 0.282, "highest_NQR_line_MHz": 0.217}, "H3": {"Vzz_1e21_V_per_m2": 2.89, "asymmetry": 0.08, "isotope": "2H", "quadrupole_coupling_size_MHz": 0.2, "highest_NQR_line_MHz": 0.154}, "H4": {"Vzz_1e21_V_per_m2": 2.79, "asymmetry": 0.1, "isotope": "2H", "quadrupole_coupling_size_MHz": 0.193, "highest_NQR_line_MHz": 0.149}, "H5": {"Vzz_1e21_V_per_m2": 2.92, "asymmetry": 0.07, "isotope": "2H", "quadrupole_coupling_size_MHz": 0.202, "highest_NQR_line_MHz": 0.155}}}, "structure": {"cell": {"a": 7.071, "b": 9.737, "c": 10.273, "beta": 100.68}, "sites": [["Co", "2a", 0, 0, 0], ["C", "4e", 0.2024, 0.0688, 0.273], ["C", "4e", 0.2615, 0.0258, 0.7955], ["C", "4e", 0.3103, 0.0142, 0.5138], ["C", "4e", 0.3577, 0.0369, 0.3904], ["C", "4e", 0.3622, 0.6402, 0.4217], ["C", "4e", 0.4503, 0.5221, 0.1219], ["O", "4e", 0.0103, 0.2158, 0.9964], ["O", "4e", 0.1054, 0.1764, 0.2776], ["O", "4e", 0.1819, 0.5174, 0.6808], ["N", "4e", 0.238, 0.532, 0.4076], ["N", "4e", 0.3929, 0.5451, 0.2444], ["N", "4e", 0.4598, 0.6525, 0.325], ["H", "4e", 0.0696, 0.2412, 0.4267], ["H", "4e", 0.0775, 0.2395, 0.0845], ["H", "4e", 0.1611, 0.0188, 0.5252], ["H", "4e", 0.1921, 0.1186, 0.7536], ["H", "4e", 0.3776, 0.7103, 0.5043]], "relaxed_in": "r²SCAN+rVV10", "starting_structure": "a measured one from the Crystallography Open Database"}, "ground_state": {"method": "r²SCAN+rVV10", "program": "dft", "energy_above_hull_meV_per_atom": 216, "magnetic_order": "ferromagnetic", "kind_of_order_is_decided_in_this_method": false}, "notes_on_the_results": {"notes": ["By Löwdin's projections, Co's d orbitals hold 7.25 electrons, and dxy + dx²−y² − (dxz + dyz)/2 − dz² is +0.42, with z along the axis of Vzz. These counts move charge from anions to cations, so they compare only between sites with like neighbours, and to about 0.03 electron. A positive imbalance makes Vzz more positive, but uneven p orbitals, which aren't counted, often outweigh it.", "Where the asymmetry is near 1, Vzz's sign and axis say little.", "The remaining notes are on the crystal's structure and ground state.", "The magnetic order is undecided, since the lowest states are too close to rank with confidence. The spins lie 7.1 Å or more apart and hardly couple, so they would be paramagnetic at all but the lowest temperatures."]}, "run_times": {"this_property": ["r²SCAN+rVV10 single point with electric field gradients (70 atoms, 60 k-points, spin-polarised): 3.3 min on 16 vCPUs (AMD EPYC).", "r²SCAN+rVV10 single point (70 atoms, 60 k-points, spin-polarised): 3.2 min on 16 vCPUs (AMD EPYC).", "Together these used 1.8 vCPU-hours."]}}